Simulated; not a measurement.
{"formula": "SrCrZr2N4", "space_group": "Cmcm", "property": "orbital make-up of the electronic states", "method": {"name": "r²SCAN, with Löwdin's projections of the states", "program": "our DFT code", "known_error": "In our tests on 61 crystals, our DFT code and VASP agreed within 0.05 eV on a centre and 1 point on a share nine times in ten, but another choice of orbitals often changes a share by 10 to 60% of itself, and typically moves a centre by 0.1 eV, or by 0.3 for an early metal's d and 0.7 for a metal's p."}, "notes": ["Our DFT code projects the states on free atoms' orbitals, made orthogonal by Löwdin's method, and our own script averages over energy, so counts and shares are approximate.", "A shell's centre is the mean energy of the middle 80% of its filled states, over all its element's atoms, and its marks are the means around their 10% and 90% points. Its count includes its share of the bonds, so a formally empty shell has one too.", "What a shell has below the lowest energy that is counted, as in the 2s bands of N, O and F, is left out, so its count can be short.", "Energies are from the Fermi level, and states are counted down to −12 eV. A shell may have gaps between its marks, so its centre is a mean and needn't be a level. Weight in a distant band can pull a mark far out, and the centre too.", "Densities of states are of both spins, and are converged to about 5%, except beside narrow peaks and in dips. Those at the Fermi level are averaged over about 0.1 eV, so beside a steep edge they take in its tail.", "The rest of the states lies in shells that aren't named, such as most elements' outer s, or in no orbital, as between the atoms. Most metals' empty p shells aren't projected on, so their neighbours' counts and shares take in part of that weight.", "The empty d shell of Sr is projected on for the shares, and not for the counts.", "The d shell of Sr is wide enough to take in part of the neighbours' states, so its weight at the Fermi level can be too high.", "The remaining notes are on the crystal's structure and ground state.", "A non-collinear magnetic order, of which none was calculated, may be lower.", "r²SCAN can give a metal moments that are too large, or that the real one lacks, and can choose the wrong order."], "caution": "The crystal's structure or ground state is in some doubt; see the notes after the results.", "values": {"filled_shells": {"Cr 3d": {"electrons_per_atom": 4.5, "centre_eV": -3.69, "lower_mark_eV": -6.1, "upper_mark_eV": -0.8}, "Zr 4d": {"electrons_per_atom": 2.3, "centre_eV": -4.01, "lower_mark_eV": -6.0, "upper_mark_eV": -0.5}, "N 2p": {"electrons_per_atom": 4.2, "centre_eV": -4.62, "lower_mark_eV": -6.1, "upper_mark_eV": -2.9}}, "states_at_the_fermi_level_per_eV_per_atom": 0.31, "mean_states_per_eV_per_atom_in_ranges_from_the_fermi_level": {"−1.5 to 0 eV": 0.27, "−0.3 to 0 eV": 0.26, "0 to 0.3 eV": 0.34, "0 to 1.5 eV": 0.44}, "shares_at_the_fermi_level_percent": {"Zr 4d": 36, "Cr 3d": 33, "N 2p": 20, "Sr 4d": 7, "the rest": 4}, "states_at_the_fermi_level_per_eV_per_atom_of_its_element": {"Sr 4d": 0.16, "Cr 3d": 0.83, "Zr 4d": 0.45, "N 2p": 0.13}}, "structure": {"cell": {"a": 3.285, "b": 11.35, "c": 11.265}, "sites": [["Sr", "4c", 0, 0.0954, 0.25], ["Cr", "4c", 0, 0.8274, 0.25], ["Zr", "8f", 0, 0.3692, 0.0428], ["N", "4a", 0, 0, 0], ["N", "4c", 0, 0.4142, 0.25], ["N", "8f", 0, 0.263, 0.6124]], "relaxed_in": "r²SCAN", "starting_structure": "a calculated one from the Alexandria database"}, "ground_state": {"method": "r²SCAN", "program": "our DFT code", "energy_above_hull_meV_per_atom": 56, "magnetic_order": "antiferromagnetic"}, "notes_on_the_results": {"notes": ["Within 1.5 eV of the Fermi level the density of states, per eV and atom and averaged over about 0.1 eV, is highest (0.65) at +0.95 eV. Within 1.5 eV of the Fermi level it is lowest (0.12) at −1.05 eV.", "The remaining notes are on the crystal's structure and ground state.", "Without a U, r²SCAN may turn an insulating nitride with moments into a metal: in our tests HSE06 opened a gap of over 0.3 eV in 12 of 40 such metals."]}, "run_times": {"this_property": ["Our DFT code, r²SCAN single point with density of states, 2 runs (32 atoms, 132 k-points, 720-point k-mesh for the density of states, spin-polarised): 2.5 to 2.6 min each on 16 vCPUs (AMD EPYC).", "Of these, the runs added for the analysis of the shells (methods run: r²SCAN) used 41 vCPU-minutes.", "Of these, the runs added for the analysis of the Fermi level (methods run: r²SCAN) used 42 vCPU-minutes.", "A calculation may also rest on runs that weren't added for it."]}}